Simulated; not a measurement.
{"material": "A free film of polar orthorhombic (Pca2₁) HfO2 with (111) faces, 5 layers of cations thick, at +3% biaxial strain, bare", "series": ["A free film of polar orthorhombic (Pca2₁) HfO2 with (111) faces, 5 layers of cations thick, bare. What changes is the strain.", "A free film of HfO2 with faces that come from the fluorite cube's {111}, 5 layers of cations thick, at +3% biaxial strain, bare. What changes is the phase and its face.", "A free film of a compound in the phase polar orthorhombic (Pca2₁) with (111) faces, 5 layers of cations thick, at +3% biaxial strain, bare. What changes is the compound.", "A free film of polar orthorhombic (Pca2₁) HfO2 with (111) faces, 5 layers of cations thick, at +3% biaxial strain. What changes is what cancels the polarisation's bound charge."], "method": "Plane-wave PAW DFT in VASP 6.6.1, with static nuclei and a 600 eV cutoff, on a neutral periodic film of Hf20O40 with 14 Å of vacuum and a dipole correction. It was cut from the crystal's r²SCAN+rVV10 structure (indexed on a cell of 5.225, 5.015 and 5.038 Å at 90.0°, 90.0° and 90.0°), with a face of 7.322 × 7.459 Å at 60.8°. Energies are on a 1×2 k-mesh that is shifted off Γ. Levels are on a 2×2 one with Γ, which can miss a band's edge, and so are HSE06's energies, as differences from r²SCAN+rVV10's. One-shot HSE06 is HSE06's energy and levels on r²SCAN+rVV10's orbitals, without self-consistency. There is no vibrational energy, substrate or electrode. The learned potential PET-MAD, with an electrostatic term of ours, relaxed 544 arrangements of a face on 1 cut between the layers of cations, with the inside held, and then 18 whole films. It also relaxed 3 starts made from the forms that like films take at another thickness or strain, in a smaller cell or in a like compound. With steps from PET-MAD, r²SCAN+rVV10 relaxed 2 structures, and this is the lowest that keeps the phase. The others ended +0.11 eV from it. No larger cell was searched, and no other phase unless this film or a like one fell into it. Every atom was free, with no symmetry. The other functionals' values are single points on that structure and on its crystal's. By our own marks, a film keeps its phase if at most a twentieth of its middle layers' bonds break, as few are new, and as vectors they lie within 0.35 Å of the crystal's on average. A bond that moves by over 1.2 Å counts as broken.", "known_errors": ["r²SCAN+rVV10's bare surface energies, as means over Wulff shapes, against 17 measured on oxides, nearly all by calorimetry on powders: 28% off on average (our mark is 25%), and 7 are too large in size; the changes between them are 79% off (mark 50%), and 37 of 49 go the right way. This missed our marks. The measurements disagree too: monoclinic ZrO2 has 3.45 J/m² by its heat of solution (Radha et al., 2009), and 1.93 by that of adsorbing water (Drazin and Castro, 2015).", "r²SCAN+rVV10's shifts of the outer atoms, against 18 from diffraction on TiO2, Al2O3, MgO and ZnO: 64% off on average (our mark is 40%), and 12 are too large in size; 16 of 18 have the right sign. This missed our marks.", "The crystals' ionisation energies in HSE06, one-shot or self-consistent, against 9 from photoemission on oxides and GaN: 7% off on average (our mark is 10%), and 3 are too large in size; the changes between them are 71% off (mark 50%), and 24 of 27 go the right way. This missed our marks.", "A search with twice the effort, from another seed, found a lower form, by over 0.02 J/m², in 0 of 40 bare films that keep their phase. The largest gain was 0.00 J/m², or 0% of their mean surface energy.", "The records give the forms so found, but a film with no such start may have missed as much.", "In PBEsol, Quantum ESPRESSO's energies for each area differ from VASP's by 1.1% on average, in 82 of our bare films.", "On average over the 348 of our bare HfO2 films that had both, one-shot HSE06 differs from self-consistent HSE06 by 0.3% in the energy for each area, +0.05 eV (+0.6%) in the ionisation energy and +0.13 eV (+2.5%) in the gap.", "Another code, our DFT code, with its own PAW files, puts the polar, antipolar and tetragonal crystals' r²SCAN+rVV10 energies over the monoclinic's within 2.1 meV per cation of VASP's, and within 3.5%."], "doubts": ["Some of these results are doubtful; see the notes after them."], "thickness_at_the_crystal's_density_nm": 1.43, "r²SCAN+rVV10_phase": "Of the 53 bonds that its middle has as cut, it has broken 0, and it has made 0 new. As vectors they lie 0.14 Å from the crystal's. The coordination there is 6.3. So it keeps its phase.", "energies": {"about": "The film's energy over that of its crystal under the same strain, for the area of its two faces, so it's their mean.", "excess_energy_J_per_m2": {"r²SCAN+rVV10": 1.783, "r²SCAN": 1.548, "PBEsol": 1.444, "LDA": 1.636, "one-shot HSE06": 1.409, "spread_as_percent_of_the_main_value": 21}, "the_compound's_usual_phase": "monoclinic (P2₁/c)", "the_film's_energy_over_that_phase's_crystal_meV_per_cation": {"r²SCAN+rVV10": 643.1, "r²SCAN": 577.4, "PBEsol": 552.5, "LDA": 633.9, "one-shot HSE06": 549.6}, "its_own_crystal's_part_of_that_meV_per_cation": {"r²SCAN+rVV10": 112.7, "r²SCAN": 116.9, "PBEsol": 123.0, "LDA": 147.5, "one-shot HSE06": 130.6}}, "r²SCAN+rVV10_stress": {"about": "The film's stress beyond its crystal's, as the mean of its two faces. It's positive where a face would shrink, and x is along the cell's first axis.", "excess_stress_N_per_m": {"xx": 1.59, "yy": -0.61, "xy": 0.23}, "the_crystal's_own_GPa": {"xx": 9.93, "yy": 9.89, "xy": 1.19}}, "r²SCAN+rVV10_polarisation": {"the_crystal's_bound_charge_by_formal_charges": "0.74 e on each face of the cell (25 μC/cm²), positive on the bottom", "cations'_mean_shift_against_the_anions_along_x_y_and_the_normal_A": {"in_the_crystal": [0.194, -0.093, -0.133], "in_the_film's_middle": [0.171, -0.062, -0.028]}, "about_that_shift": "The film's is the crystal's, plus the mean change in each middle cation's offset from the centre of the 8 anions that are its nearest in the unstrained crystal. ", "that_shift_in_the_middle_along_the_crystal's_as_percent_of_it": 67}, "levels_eV": {"the_top's_vacuum_over_the_bottom's": {"r²SCAN+rVV10": 0.81, "r²SCAN": 0.81, "PBEsol": 0.73, "LDA": 0.73}, "about_the_edges": "Against the vacuum beside each face. The film's own edges are its last filled and first empty levels, wherever in the film they lie. The crystal's edges are those of the bulk, placed by the mean potential at the middle layers' cations, so they leave out surface states and confinement.", "the_film's_own_edges": {"r²SCAN+rVV10": {"top": {"ionisation_energy": 6.96, "electron_affinity": 3.27}, "bottom": {"ionisation_energy": 6.15, "electron_affinity": 2.46}, "gap": 3.69}, "one-shot HSE06": {"top": {"ionisation_energy": 7.7, "electron_affinity": 2.81}, "bottom": {"ionisation_energy": 6.89, "electron_affinity": 2.0}, "gap": 4.89}}, "the_crystal's_edges": {"r²SCAN+rVV10": {"top": {"ionisation_energy": 7.54, "electron_affinity": 2.72}, "bottom": {"ionisation_energy": 6.73, "electron_affinity": 1.91}, "gap": 4.82}, "one-shot HSE06": {"top": {"ionisation_energy": 8.29, "electron_affinity": 2.21}, "bottom": {"ionisation_energy": 7.48, "electron_affinity": 1.4}, "gap": 6.08}}}, "r²SCAN+rVV10_structure": {"about": "Coordinations are Hoppe's effective ones, with their weighted bond lengths. An anion's charge is Bader's, with its hydrogens'. A face's anions are those down to 1.2 Å under its outer layer of cations.", "space_group_within_0.05_A": "P1", "its_cut_leaves_two_like_faces": false, "the_crystal": {"coordination": 6.6, "bond_A": 2.142, "bader_charge_e": 2.67, "anions": ["4 O on 3 cations at 2.11 Å, -1.33 e", "4 O on 4 cations at 2.21 Å, -1.34 e"]}, "layers_of_cations_from_the_top": {"coordination": [5.5, 6.5, 6.3, 6.4, 5.5], "bond_A": [2.117, 2.131, 2.126, 2.125, 2.108], "bader_charge_e": [2.64, 2.67, 2.67, 2.66, 2.63]}, "spacings_between_them_A": [2.812, 2.844, 2.872, 2.806], "their_changes_from_the_crystal's_percent": [-1.9, -0.8, 0.2, -2.2], "each_face's_anions_and_any_foreign_ones_inside": {"top": ["2 O on 2 cations at 2.01 Å, -1.27 e", "3 O on 3 cations at 2.17 Å, -1.34 e", "3 O on 4 cations at 2.24 Å, -1.34 e"], "bottom": ["2 O on 2 cations at 2.01 Å, -1.28 e", "4 O on 3 cations at 2.15 Å, -1.33 e", "2 O on 4 cations at 2.20 Å, -1.35 e"]}, "cell_A": [[7.322, 0.0, 0.0], [3.644, 6.509, 0.0], [0.0, 0.0, 27.3]], "fractional_positions": {"O": "0.2717 0.2786 0.7439; 0.7665 0.9492 0.7351; 0.8192 0.3243 0.7283; 0.3176 0.8592 0.7279; 0.1664 0.6368 0.6927; 0.6884 0.6695 0.6854; 0.5456 0.2638 0.6715; 0.1341 0.1821 0.6691; 0.9432 0.9678 0.6410; 0.4395 0.6215 0.6277; 0.4927 0.9893 0.6274; 0.9935 0.5340 0.6233; 0.8245 0.3259 0.5905; 0.3475 0.3380 0.5800; 0.8002 0.8696 0.5695; 0.2101 0.9338 0.5680; 0.6071 0.6485 0.5355; 0.1540 0.6633 0.5253; 0.0879 0.3070 0.5214; 0.6512 0.2220 0.5191; 0.4773 0.0116 0.4917; 0.0070 0.0120 0.4769; 0.4501 0.5507 0.4630; 0.8672 0.6242 0.4614; 0.2635 0.3278 0.4304; 0.7376 0.9984 0.4200; 0.8093 0.3499 0.4198; 0.3161 0.8988 0.4159; 0.1331 0.7019 0.3811; 0.6717 0.6910 0.3694; 0.1141 0.2222 0.3596; 0.5040 0.3099 0.3557; 0.8930 0.0337 0.3317; 0.4663 0.0187 0.3160; 0.4033 0.6713 0.3123; 0.9868 0.5639 0.3119; 0.7800 0.3883 0.2746; 0.7812 0.8927 0.2595; 0.1454 0.9871 0.2564; 0.3308 0.3275 0.2561", "Hf": "0.9907 0.0072 0.7113; 0.4807 0.0318 0.7065; 0.0172 0.4542 0.7035; 0.4900 0.5460 0.7005; 0.6770 0.6860 0.6071; 0.1429 0.7039 0.6036; 0.6617 0.1676 0.6029; 0.1567 0.2066 0.5961; 0.3339 0.3614 0.5020; 0.3239 0.8404 0.4985; 0.7987 0.3893 0.4978; 0.8077 0.8909 0.4947; 0.9910 0.0445 0.4006; 0.9884 0.5171 0.3928; 0.4586 0.0683 0.3912; 0.4677 0.5729 0.3876; 0.0895 0.7860 0.2950; 0.6682 0.7050 0.2944; 0.6170 0.2016 0.2867; 0.1324 0.2361 0.2849"}}, "notes_on_the_results": {"doubts": ["By formal charges, the crystal's polarisation and any moved ions leave over 11 μC/cm² on each face. So its energy and stress include those of the field and the changed polarisation throughout it, and aren't its faces' own."]}, "run_times": ["a crystal's r²SCAN+rVV10 relaxation in VASP, with steps from PET-MAD, 7 runs (12 atoms): 264 to 818 s each on 8 vCPUs (AMD EPYC).", "a search of the faces with the learned potential PET-MAD, 2 runs (60 atoms): 247 to 501 s each on 16 vCPUs (AMD EPYC).", "a film's r²SCAN+rVV10 relaxation in VASP, with steps from PET-MAD, 2 runs (60 atoms): 595 to 663 s each on 16 vCPUs (Intel Xeon).", "relaxations with the learned potential PET-MAD (60 atoms): 167 s on 8 vCPUs (AMD EPYC).", "a film's single points in VASP, in r²SCAN+rVV10, r²SCAN, PBEsol and the LDA, with Bader's charges by critic2 (60 atoms): 850 s on 16 vCPUs (Intel Xeon).", "a film's one-shot HSE06 single point in VASP, after one in r²SCAN+rVV10 (60 atoms): 1,153 s on 16 vCPUs (Intel Xeon).", "a crystal's single points in VASP, in r²SCAN+rVV10, r²SCAN, PBEsol and the LDA, with Bader's charges by critic2, 3 runs (12 atoms): 207 to 260 s each on 8 vCPUs (AMD EPYC).", "a crystal's one-shot HSE06 single point in VASP, after one in r²SCAN+rVV10, 4 runs (12 atoms): 124 to 280 s each on 8 vCPUs (AMD EPYC).", "a crystal's r²SCAN+rVV10 relaxation in VASP, with steps from PET-MAD, 3 runs (12 to 24 atoms): 415 to 482 s each on 16 vCPUs (AMD EPYC).", "a crystal's single points in VASP, in r²SCAN+rVV10, r²SCAN, PBEsol and the LDA, with Bader's charges by critic2 (12 atoms): 176 s on 16 vCPUs (AMD EPYC)."]}